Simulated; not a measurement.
{"formula": "La2RhIrB2N2", "space_group": "P-4m2", "property": "relaxed structure and formation energy", "method": {"name": "r²SCAN", "program": "dft", "known_error": "On compounds other than oxides and halides in our tests, it missed measured formation enthalpies by 0.06 eV per atom and volumes by 1.6% on average. Its competing phases and elements may have used any of our builds. Put on one zero, their energies agreed within 0.13 meV per atom in nine of ten, but about one magnetic run in fifty ended in another state."}, "notes": ["A learned potential took the relaxation's first steps, and DFT finished it. No distortion of lower symmetry was looked for, except any that an order of spins or orbitals brings, so the crystal may be unstable against one.", "The values with spin–orbit coupling rest on a further run, with no atom moved. All the others leave it out.", "The hull is built from a list of measured and predicted phases of these elements, in the same method. Most of those were relaxed by a learned potential and then loosely by DFT, which in a few left the potential's cell as it was.", "In our tests the cohesive energies of 22 transition metals missed by 0.4 eV per atom on average, and a compound carries its elements' errors in proportion.", "The states at the Fermi level are averaged over about 0.1 eV.", "Our list of phases has no other structure of this formula, so none was compared."], "values": {"formation_energy_eV_per_atom": -1.249, "energy_above_hull_meV_per_atom": 0, "cohesive_energy_eV_per_atom": 6.55, "band_gap_eV": 0.0, "states_at_fermi_level_per_eV_per_atom": 0.19, "unenhanced_sommerfeld_coefficient_mJ_per_K2_per_mol_of_atoms": 0.44, "density_g_per_cm3": 9.14, "volume_Å3_per_atom": 14.14, "magnetic_order": "none", "formation_energy_with_spin_orbit_eV_per_atom": -1.244, "band_gap_with_spin_orbit_eV": 0.0, "states_at_fermi_level_with_spin_orbit_per_eV_per_atom": 0.2, "dimensions_of_bonding": 3, "is_polar": false, "nearest_neighbours_Å": {"B–N": 1.48, "Ir–B": 2.22, "Rh–B": 2.22, "La–N": 2.5}, "neighbours": {"La": "5 N (1 at 2.50 and 4 at 2.74 Å), 5 B (4 at 3.07 and 1 at 3.55 Å), 2 Rh at 3.13 Å, 2 Ir at 3.13 Å and 8 La (4 at 3.78 and 4 at 3.88 Å) [1 more B at 3.98 Å]", "Rh": "4 B at 2.22 Å, 4 Ir at 2.74 Å and 4 La at 3.13 Å [RhB₄ tetrahedron, angles 104 to 122°]", "Ir": "4 B at 2.22 Å, 4 Rh at 2.74 Å and 4 La at 3.13 Å [IrB₄ tetrahedron, angles 104 to 122°]", "B": "1 N at 1.48 Å, 2 Rh at 2.22 Å and 2 Ir at 2.22 Å", "N": "1 B at 1.48 Å and 5 La (1 at 2.50 and 4 at 2.74 Å)"}, "shortest_distances_of_other_pairs_Å": {"Rh–Rh": 3.88, "Ir–Ir": 3.88}, "lowest_mixture_of_other_formulas": [{"formula": "LaIrBN", "space_group": "P4/nmm", "share_of_atoms": 0.5, "formation_energy_eV_per_atom": -1.243, "structure_is_from": "OQMD"}, {"formula": "LaRhBN", "space_group": "P4/nmm", "share_of_atoms": 0.5, "formation_energy_eV_per_atom": -1.248, "structure_is_from": "OQMD"}], "energy_above_that_mixture_meV_per_atom": -4}, "structure": {"cell": {"a": 3.878, "c": 7.523}, "sites": [["La", "2g", 0, 0.5, 0.3273], ["Rh", "1a", 0, 0, 0], ["Ir", "1b", 0.5, 0.5, 0], ["B", "2g", 0, 0.5, 0.856], ["N", "2g", 0, 0.5, 0.6596]], "relaxed_in": "r²SCAN", "before_relaxation": {"source": "a calculated one from the Open Quantum Materials Database", "space_group": "P-4m2", "cell": {"a": 3.881, "c": 7.537}, "sites": [["La", "2g", 0, 0.5, 0.3286], ["Rh", "1a", 0, 0, 0], ["Ir", "1b", 0.5, 0.5, 0], ["B", "2g", 0, 0.5, 0.8545], ["N", "2g", 0, 0.5, 0.6579]]}}, "notes_on_the_results": {"notes": ["Through its 5 N, La shares edges with 8 La, and corners with 4 La (La–N–La 176°). That count leaves out Rh, Ir and B.", "The formation energy is relative to double hcp La, fcc Rh, fcc Ir, α-rhombohedral B and N₂ molecules.", "No lower state came from starting with parallel spins.", "Its electrons could fill whole bands, but these overlap the next by at least 1.43 eV."]}, "run_times": {"relaxation_and_ground_state": ["The learned potential PET-MAD, first guess at the structure, which DFT may not use (8 atoms): 14 s on 4 vCPUs (AMD EPYC).", "r²SCAN single point, 5 runs (8 atoms): from 12 s (294 k-points, light settings) to 21 s (810 k-points) on 4 vCPUs (AMD EPYC), summing to 83 s.", "r²SCAN relaxation (8 atoms, 384 k-points, 6 steps): 23 s on 4 vCPUs (AMD EPYC).", "r²SCAN single point with band energies (8 atoms, 384 k-points, bands at 175 k-points): 25 s on 4 vCPUs (AMD EPYC).", "r²SCAN single point with density of states (8 atoms, 216 k-points, 1,728-point k-mesh for the density of states): 21 s on 4 vCPUs (AMD EPYC).", "r²SCAN+SOC single point with density of states (8 atoms, 216 k-points, 1,728-point k-mesh for the density of states): 27 s on 16 vCPUs (AMD EPYC).", "Together these used 18 vCPU-minutes."]}}